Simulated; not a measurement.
{"formula": "Ga4NbO8", "space_group": "C2/m", "property": "surface energy and band edges", "of": {"face": "(2 0 -1)", "termination": "O, with Ga at 1.02 Å beneath it as cut"}, "method": {"name": "r²SCAN on a slab, with HSE06 for the band edges that are marked so", "program": "dft", "known_error": "Magnets with a gap are untested, and on ten faces of other crystals ionisation energies were on average 0.8 eV too low in r²SCAN and 0.4 eV off in HSE06, and up to 1.7 and 1.1 too low."}, "notes": ["The slab was started in the crystal's magnetic order, and no other was tried at the face.", "The band edges given are the crystal's own.", "The surface stress is rough: in our test on one face of a metal, it went from 0.8 to 1.9 N/m with the mesh and the thickness.", "The cut isn't flat, but goes round some atoms.", "The cut breaks 8.3 Ga–O (1.94 Å) bonds per nm², for the two new faces together.", "The slab's atoms weren't shaken in DFT, so any distortion that orders the orbitals at the face may have been missed. In our tests with a U on six faces whose ions have a choice of orbitals, shaking lowered two surface energies, by 12 and 23%.", "The slab is bare and stoichiometric. A learned potential (PET-OMat) chose its cut and starting positions, from which r²SCAN relaxed it, with its middle held. A reconstruction may have been missed.", "The remaining notes are on the crystal's structure and ground state.", "r²SCAN can choose the wrong magnetic order, or give one to a crystal that really has none."], "caution": "Some of these results are doubtful; see the notes after them.", "structure": {"cell": {"a": 12.413, "b": 3.01, "c": 9.788, "beta": 125.24}, "sites": [["Ga", "4i", 0.2364, 0, 0.6282], ["Ga", "4i", 0.4603, 0, 0.2903], ["Nb", "2a", 0, 0, 0], ["O", "4i", 0.1057, 0, 0.6777], ["O", "4i", 0.1705, 0, 0.2242], ["O", "4i", 0.3551, 0, 0.5445], ["O", "4i", 0.4372, 0, 0.0889]], "relaxed_in": "r²SCAN", "starting_structure": "a calculated one, made by putting other elements into a structure from the Materials Project or the Crystallography Open Database and relaxing it with the learned potential PET-OMat", "slab": {"atoms": 78, "thickness_A": 18.6, "surface_cell": {"a": 6.02, "b": 8.15, "gamma": 79.4}}}, "values": {"surface_energy_J_per_m2": 0.91, "ionisation_energy_eV": 5.59, "electron_affinity_eV": 5.25, "ionisation_energy_hse06_eV": 6.41, "electron_affinity_hse06_eV": 4.93, "work_function_eV": 5.35, "gap_at_face_eV": 0.0, "tensile_surface_stress_averaged_over_directions_N_per_m": 1.7, "outer_atoms_move_out_from_slab_middle_A": {"O": -0.01}}, "ground_state": {"method": "r²SCAN", "program": "dft", "energy_above_hull_meV_per_atom": 32, "magnetic_order": "antiferromagnetic"}, "notes_on_the_results": {"notes": ["The slab has no gap. That may be because its faces have states of their own, but also because its d or f electrons have filled other orbitals than in the crystal, so all its values are doubtful.", "HSE06 was run on a mesh that is coarse for a slab with no gap, so its band edges are less sure.", "The surface stress isn't converged with thickness: a thinner slab gives 1.4 N/m.", "The remaining notes are on the crystal's structure and ground state.", "In r²SCAN, a gap as narrow as this crystal's is often half the real one, or less."]}, "run_times": {"this_property": ["The learned potential PET-OMat, first guess at the structure, which DFT may not use (26 atoms): 15 s on 4 vCPUs (AMD EPYC).", "The learned potential PET-OMat, screening and relaxations of candidate slabs, 5 runs: from 11 s (at most 96 atoms) to 8.6 min (at most 200 atoms, 7 faces) on 16 vCPUs (AMD EPYC), summing to 19 min.", "r²SCAN relaxation in a fixed cell, 4 runs (spin-polarised, cell with vacuum): from 85 s (52 atoms, 12 k-points, 5 steps) to 10 min (130 atoms, 24 k-points, 8 steps) on 16 vCPUs, summing to 18 min.", "r²SCAN single point, 2 runs (spin-polarised): 7 s (26 atoms, 756 k-points) and 11 s (78 atoms, 54 k-points, cell with vacuum) on one H100 GPU.", "r²SCAN single point (130 atoms, 54 k-points, spin-polarised, cell with vacuum): 8.3 min on 32 vCPUs (AMD EPYC).", "r²SCAN single point, 3 runs (spin-polarised): from 50 s (26 atoms, 120 k-points) to 99 s (78 atoms, 8 k-points, cell with vacuum) on 16 vCPUs, summing to 3.5 min.", "r²SCAN single point with band energies, 2 runs (spin-polarised, cell with vacuum): 16 min (130 atoms, 54 k-points, bands at 17 k-points) and 32 min (286 atoms, 6 k-points, bands at 10 k-points) on 16 vCPUs (Intel Xeon).", "r²SCAN single point with band energies (286 atoms, 18 k-points, bands at 10 k-points, spin-polarised, cell with vacuum): 25 min on 32 vCPUs (Intel Xeon).", "HSE06 single point with band energies (26 atoms, 24 k-points, bands at 2 k-points, spin-polarised): 2.1 min on 16 vCPUs (Intel Xeon).", "r²SCAN single point with band energies (26 atoms, 24 k-points, bands at 1 k-point, spin-polarised): 29 s on 4 vCPUs (Intel Xeon Platinum 8488C).", "r²SCAN single point with band energies (26 atoms, 75 k-points, bands at 1 k-point, spin-polarised): 17 s on 16 vCPUs (AMD EPYC).", "HSE06 single point (78 atoms, 8 k-points, spin-polarised, cell with vacuum): 3.7 h on 32 vCPUs (AMD EPYC).", "r²SCAN relaxation in a fixed cell, 7 runs (spin-polarised, cell with vacuum): from 3.6 min (78 atoms, 12 k-points, 6 steps) to 27 min (182 atoms, 6 k-points, 16 steps) on 16 vCPUs (Intel Xeon), summing to 1.8 h.", "r²SCAN relaxation in a fixed cell, 3 runs (286 atoms, spin-polarised, cell with vacuum): from 18 min (6 k-points, 9 steps) to 32 min (8 k-points, 10 steps) on 32 vCPUs (Intel Xeon), summing to 68 min.", "r²SCAN single point, 7 runs (spin-polarised): from 72 s (26 atoms, 138 k-points) to 20 min (286 atoms, 6 k-points, cell with vacuum) on 16 vCPUs (Intel Xeon), summing to 63 min.", "r²SCAN single point (26 atoms, 693 k-points, spin-polarised): 6 s on one H100 GPU.", "r²SCAN single point (286 atoms, 18 k-points, spin-polarised, cell with vacuum): 13 min on 32 vCPUs (AMD EPYC).", "HSE06 single point (52 atoms, 12 k-points, spin-polarised, cell with vacuum): 13 min on 16 vCPUs (Intel Xeon).", "Together these used 252 vCPU-hours and 24 s of an H100.", "These runs were for 4 cuts of its faces together."]}}